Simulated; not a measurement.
{"formula": "Li2MgSiO4", "space_group": "P2_1/c", "property": "band gap under pressure", "method": {"name": "r²SCAN, from cells of slightly less and more volume with the shape and atoms relaxed, at 0 K", "program": "dft", "known_error": "In our tests of r²SCAN on nine mostly stiff crystals without moments, the gap's dE/d ln V was on average 1.0 eV from the measured one and its dE/dP 7 meV per GPa, though a soft crystal's error per GPa can be many times that."}, "notes": ["The remaining notes are on the crystal's structure and ground state.", "The gap in r²SCAN is typically 20 to 30% too narrow, by our tests."], "structure": {"cell": {"a": 4.982, "b": 10.675, "c": 7.974, "beta": 128.15}, "sites": [["Li", "4e", 0.0343, 0.0742, 0.2373], ["Li", "4e", 0.1884, 0.1621, 0.9969], ["Mg", "4e", 0.3089, 0.6652, 0.0005], ["Si", "4e", 0.4357, 0.0866, 0.749], ["O", "4e", 0.1054, 0.0902, 0.7473], ["O", "4e", 0.2455, 0.6605, 0.5391], ["O", "4e", 0.329, 0.1593, 0.5336], ["O", "4e", 0.4566, 0.0579, 0.2489]], "relaxed_in": "r²SCAN", "starting_structure": "a measured one from the Crystallography Open Database"}, "values": {"gap_slope_with_pressure_meV_per_GPa": 65.5, "gap_slope_with_log_volume_eV": -5.96, "least_direct_gap_slope_with_log_volume_eV": -5.96, "hydrostatic_bulk_modulus_GPa": 91.0}, "ground_state": {"method": "r²SCAN", "program": "dft", "energy_above_hull_meV_per_atom": 0, "band_gap_eV": 5.58, "magnetic_order": "none"}, "notes_on_the_results": {"notes": ["With 2% less and more volume (steps of 0.02 in ln V), and the shape and atoms relaxed, the pressure changes by +1.89 and −1.75 GPa, which is a bulk modulus of 91.0 GPa. Each 1% of volume changes a by 0.45%, b by 0.22% and c by 0.41%, and the angles too.", "The r²SCAN gap changes by +120 meV when squeezed and by −118 meV when stretched, so dE/d ln V is −5.96 eV and dE/dP is 65.5 meV per GPa.", "The gap stays direct, so the least direct gap has nearly the same slope."]}, "run_times": {"this_property": ["r²SCAN relaxation in a fixed cell, 9 runs (32 atoms, 120 k-points): from 17 s (2 steps) to 30 s (5 steps) on 16 vCPUs (AMD EPYC), summing to 3.5 min.", "r²SCAN single point with band energies, 3 runs (32 atoms, 36 k-points, bands at 48 k-points): 10 to 15 s each on 16 vCPUs (AMD EPYC), summing to 35 s.", "Together these used 65 vCPU-minutes."]}}